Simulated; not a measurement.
{"formula": "AgGa2Se4", "space_group": "P-42m", "property": "optical response and colour of a metal", "method": {"name": "r²SCAN+rVV10", "program": "dft", "known_error": "In our tests on 21 metals, its reflectance near 633 nm missed the measured one by 4 percentage points in the median, but by 19 to 28 in copper, TiN and AuAl₂, and in an earlier test by 38 in VN."}, "notes": ["The spectrum is that of independent particles, without local fields or spin–orbit coupling. The free electrons' damping isn't calculated, but taken as 0.1 eV. The transitions between bands are smeared by 0.1 eV, and their lifetimes, which would smooth peaks and dips, are left out.", "A reflectance is a flat surface's at normal incidence, and the colour is that of its mirror reflection in daylight. They and ε are means over polarisations. The film is free-standing and has that mean ε, and the sunlight is AM1.5G. The sphere is far smaller than the wavelength, and a value for a range is a mean over photon energy. The dip is the lowest clear local minimum from 390 to 750 nm, and its place is only rough.", "The lowest plasmon is taken as the first energy at which ε₁ rises through zero with an ε₂ under 2, or under 5 if that zero is sharp. The strongest peak of energy loss can lie far higher. Over 8 eV ε₁ often grazes zero, so the plasmon can be many eV wide, and another zero could have counted. Its energy hasn't been tested against measurement."], "structure": {"cell": {"a": 5.284, "c": 6.237}, "sites": [["Ag", "1a", 0, 0, 0], ["Ga", "2f", 0.5, 0, 0.5], ["Se", "4n", 0.2726, 0.2726, 0.2574]], "relaxed_in": "r²SCAN+rVV10", "starting_structure": "a calculated one from the Alexandria database"}, "values": {"unscreened_plasma_energy_of_free_electrons_eV": 2.7, "least_unscreened_plasma_energy_over_polarisations_eV": 1.06, "polarisation_of_plasmon_and_onset": "across c", "lowest_plasmon_eV": 16.25, "interband_onset_eV": null, "reflectance_percent": {"450 nm": 19, "550 nm": 15, "633 nm": 14, "650 nm": 14}, "permittivity_at_633_nm": {"ε1": 4.2, "ε2": 2.0}, "dip_in_reflectance": {"wavelength_nm": 580, "reflectance_percent": 14}, "interband_ε2": {"0.5 eV": 4.1, "0.75 eV": 2.4, "1 eV": 1.5, "1.25 eV": 1.9, "1.5 eV": 2.0, "2 eV": 1.8, "3 eV": 1.5, "5 eV": 8.1}, "colour_CIELAB": {"L*": 46, "a*": 0, "b*": -8, "C*": 8}, "sunlight_absorbed_by_an_opaque_piece_percent": 73, "daylight_through_a_10_nm_film_percent": 82, "width_of_hyperbolic_range_eV": 0.56, "absorption_of_a_small_sphere_in_water_um2_per_um3": {"400 to 700 nm": 5.0, "700 to 1350 nm": 15}, "mean_interband_ε2_from_800_to_2500_nm": 2.2}, "ground_state": {"method": "r²SCAN+rVV10", "program": "dft", "energy_above_hull_meV_per_atom": 61, "magnetic_order": "none"}, "notes_on_the_results": {"notes": ["The free electrons' plasma energy is 2.70 eV (3.2 across c and 1.1 along c). The plasmon is given for light polarised across c, where the crystal conducts best. That polarisation's ε₁ first rises through zero at 1.34 eV, but with an ε₂ of 3.3 that is too damped to count as a plasmon. With such a loss a zero counts only if its width is under a fifth of its energy, and this one's width is 1.13 eV. The lowest zero that is sharp, or has little loss, is the plasmon at 16.25 eV.", "Up to 8 eV, the mean ε₂ of the transitions between bands has local peaks of 2.4 at 1.8 eV and 11 at 5.4 eV. For light polarised across c, the ε₂ of the transitions between bands is already over 1 at 0.3 eV, the lowest energy that is looked at, so no onset is given. But it falls under 1 higher up. Counting only energies below 5 eV, it stays there longest from 2.26 eV, and that stretch ends at 2.89 eV. A clear window, in which it stays under 1 just above the plasmon, is looked for only where the plasmon lies under 5 eV.", "At 633 nm, by axis, ε is 2.7 + 1.7i across c and 7.1 + 2.4i along c. Depending on the polarisation, it reflects 10% across c and 22% along c, a contrast of 12 points.", "Between 0.5 and 5 eV, a small sphere of it in water absorbs with its most prominent peak at 1.05 eV, where its cross-section for each volume is 24 μm² per μm³ and ε is −3.5 + 3.1i for the polarisation that absorbs most. The sphere's plasmon needs ε₁ near −3.5 and a small ε₂.", "From 0.50 eV to 1.06 eV the crystal is hyperbolic: ε₁ is negative for one polarisation and positive for another, and in both larger in size than ε₂. The loss matters least at 0.67 eV, where ε is −19 + 6.9i across c and 4.3 + 1.5i along c. Its lower end is set by the positive ε₁, and just beyond it ε is 2.8 + 2.8i along c. Its upper end is set by the negative ε₁, and just beyond it ε is −3.0 + 3.1i across c."]}, "run_times": {"this_property": ["r²SCAN+rVV10 single point with independent-particle optics (7 atoms, 320 k-points, 80-point k-mesh for the optics, 104 bands, k·p interpolation between the k-points): 60 s on 4 vCPUs (AMD EPYC)."]}}